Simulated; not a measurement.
{"formula": "Sr2MnWO6", "space_group": "C2/m", "property": "magnetic ordering temperature, exchange couplings and magnons", "method": {"name": "r²SCAN+U (U = 1.7 eV on Mn and 3 eV on W) fit to collinear orders' energies, with a classical Monte Carlo", "program": "The DFT code and UppASD 6.0.2", "known_error": "On oxides and fluorides with a U it was mostly too low, and came within a quarter of the measured ordering temperature for 7 of 9 in our first test but only 1 of 11 in a second, where it gave 0.1 to 2 times the measured one, and it was far too high for a ferromagnetic iodide."}, "notes": ["The couplings are from the energies of collinear orders, with the relaxed crystal held. 18 runs were made, in cells of up to 40 atoms. The k-meshes have 16 to 36 points.", "The magnons are from linear spin-wave theory without anisotropy.", "The Curie–Weiss temperature is much rougher than an ordering temperature, and can have the wrong sign where couplings compete.", "A coupling's neighbours are the number of such pairs that an atom of its first site has, on average.", "With the same couplings, quantum spins S would have mean-field and Curie–Weiss temperatures (S + 1)/S times as large as these classical ones.", "With a U the couplings and magnons may still be too strong. Classical spins order too low, which can hide that in the temperature.", "The values leave out spin–orbit coupling.", "The remaining notes are on the crystal's structure and ground state.", "In our tests on oxides of divalent Mn or Ni, the gap in r²SCAN with a U was mostly too narrow, by up to 1.8 eV.", "r²SCAN+U can choose the wrong magnetic order, or give one to a crystal that really has none."], "caution": "Some of these results are doubtful; see the notes after them.", "structure": {"cell": {"a": 9.806, "b": 5.662, "c": 5.727, "beta": 125.37}, "sites": [["Sr", "4i", 0.2498, 0, 0.7434], ["Mn", "2a", 0, 0, 0], ["W", "2d", 0, 0.5, 0.5], ["O", "4i", 0.2655, 0, 0.1947], ["O", "8j", 0.0382, 0.2618, 0.3047]], "relaxed_in": "r²SCAN+U (U = 1.7 eV on Mn and 3 eV on W)", "starting_structure": "a calculated one from the Alexandria database"}, "values": {"neel_temperature_K": 13, "mean_field_temperature_K": 20, "curie_weiss_temperature_K": -59, "model_keeps_the_order": true, "magnon_bandwidth_meV": 4.1, "fastest_magnon_speed_km_per_s": 2.9, "slowest_magnon_speed_km_per_s": 1.3, "mean_spins_with_what_they_induce_μB": {"Mn": 5.0}, "chief_couplings": [{"pair": "Mn–Mn", "distance_Å": 5.66, "neighbours": 4, "spins": "half opposed", "J_meV": -0.91}, {"pair": "Mn–Mn", "distance_Å": 5.66, "neighbours": 2, "spins": "opposed", "J_meV": -0.76}, {"pair": "Mn–Mn", "distance_Å": 5.69, "neighbours": 4, "spins": "half opposed", "J_meV": -0.97}, {"pair": "Mn–Mn", "distance_Å": 5.73, "neighbours": 2, "spins": "parallel", "J_meV": -0.58}, {"pair": "Mn–Mn", "distance_Å": 8.0, "neighbours": 2, "spins": "opposed", "J_meV": -0.85}, {"pair": "Mn–Mn", "distance_Å": 8.05, "neighbours": 4, "spins": "opposed", "J_meV": -0.81}]}, "measured": ["Measured on Sr2MnWO6 (double perovskite, P21/c): Curie-Weiss temperature -71 K.", "Measured on Sr2MnWO6 (B-site ordered perovskite): Néel temperature 13 K.", "Measured on Sr(Mn0.5W0.5)O3 (alloy, perovskite): Néel temperature 10 K.", "Measured on Sr2MnWO6 (P21/c): Néel temperature 13 K (by magnetisation measurements, on a polycrystal)."], "ground_state": {"method": "r²SCAN+U", "program": "dft", "energy_above_hull_meV_per_atom": 0, "magnetic_order": "antiferromagnetic"}, "notes_on_the_results": {"notes": ["They are fitted to E = −Σ J e·e over pairs of unit vectors, so a positive J favours parallel spins. There are 6 couplings, out to 8.1 Å, which take in those of longer bonds. The fit misses the energies by 0.07 meV per spin, where those energies span 10 meV per spin.", "All of one atom's couplings add up to: Mn +5.29 meV. In such a sum each counts as positive where it favours this order. In the model, parallel spins lie 10 meV per spin above this order, with the structure held.", "In the model this order is stable against every small turn, so no spiral, canting or other order lies lower.", "Couplings that oppose this order cancel 48% of those that favour it. The Monte Carlo's figure is sensitive to errors in that share."]}, "run_times": {"this_property": ["r²SCAN+U single point, 12 runs (spin-polarised): from 7 s (20 atoms, 32 k-points) to 19 s (40 atoms, 16 k-points) on 16 vCPUs (AMD EPYC), summing to 2.5 min.", "r²SCAN+U single point, 6 runs (20 atoms, spin-polarised): from 17 s to 22 s (both of those: 32 k-points) on 4 vCPUs (AMD EPYC), summing to 1.9 min.", "UppASD, classical Heisenberg Monte Carlo temperature scan with the model's ground state and spin waves (2 spins and 18 couplings per cell, supercells of some thousands of spins): 17 s on 16 vCPUs (Intel Xeon).", "Together these used 53 vCPU-minutes."]}}